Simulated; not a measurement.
{"formula": "Pa3TeBr7", "space_group": "P3m1", "property": "band gap", "method": {"name": "HSE06, without phonons or spin–orbit coupling", "program": "dft", "known_error": "We have no test on such magnets, and in our tests on four magnetic dioxides of actinides HSE06 missed the measured gap by 0.3 eV on average."}, "notes": ["The least direct gap is taken within one spin.", "Spin–orbit coupling, which is left out, splits a partly filled f shell, and may change this gap markedly.", "The remaining notes are on the crystal's structure and ground state.", "Few compounds of Pa have been made, so a missing competing phase is likelier than usual.", "A partly filled 5f shell has several states in r²SCAN, and a calculation can end in one that is up to 0.1 eV per atom above the lowest, with another gap and another ranking of the magnetic orders.", "r²SCAN puts the filled 5f levels of protactinium too high and the empty ones too low, so the real gap may be much wider than r²SCAN's, as it was by 1.5 to 2 eV in our tests of three dioxides.", "r²SCAN+rVV10 can choose the wrong magnetic order, or give one to a crystal that really has none."], "caution": "The crystal's structure or ground state is in some doubt; see the notes after the results.", "values": {"band_gap_eV": 0.64, "gap_type": "indirect, but nearly direct", "valence_top_at": "M", "conduction_bottom_at": "Γ", "least_direct_gap_eV": 0.66, "least_direct_gap_at": "Γ", "band_gap_with_spin_orbit_eV": null}, "structure": {"cell": {"a": 7.812, "c": 6.828}, "sites": [["Pa", "3d", 0.1696, 0.8304, 0], ["Te", "1a", 0, 0, 0.2921], ["Br", "1b", "1/3", "2/3", 0.7052], ["Br", "3d", 0.5059, 0.4941, 0.256], ["Br", "3d", 0.8266, 0.1734, 0.7483]], "relaxed_in": "r²SCAN+rVV10", "starting_structure": "a calculated one from the Alexandria database"}, "ground_state": {"method": "r²SCAN+rVV10", "program": "dft", "energy_above_hull_meV_per_atom": 85, "band_gap_eV": 0.55, "band_gap_with_spin_orbit_eV": 0.44, "magnetic_order": "ferromagnetic", "kind_of_order_is_decided_in_this_method": false}, "notes_on_the_results": {"notes": ["Both edges belong to the majority spin.", "HSE06 with spin–orbit coupling isn't set up here for magnets. The change that the coupling makes in r²SCAN+rVV10 would leave a gap of 0.54 eV, but what it does to this partly filled shell there needn't hold in HSE06.", "The remaining notes are on the crystal's structure and ground state.", "The ground state's moments on protactinium are the spins alone, without the orbital moments that spin–orbit coupling brings. The real moments on protactinium, and their order, may be quite different, or they may vanish.", "The magnetic order is undecided, since the lowest states are too close to rank with confidence."]}, "run_times": {"this_property": ["HSE06 single point with band energies, 2 runs (11 atoms, 3×3×3 k-mesh, bands at 4 k-points, spin-polarised): 3.3 to 7.3 min each on 16 vCPUs (Intel Xeon).", "PBEsol+U single point, 2 runs (11 atoms, 9 k-points, spin-polarised): 23 to 27 s each on 4 vCPUs (Intel Xeon).", "PBEsol+U search for the lowest filling of the orbitals (11 atoms, 9 k-points, spin-polarised, light settings): 99 s on 4 vCPUs (Intel Xeon).", "Together these used 3.0 vCPU-hours."]}}